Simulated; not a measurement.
{"formula": "ZrSn2Br8", "space_group": "C2/m", "property": "refractive index and optical absorption", "method": {"name": "r²SCAN+rVV10 by independent particles, moved to HSE06's gap, without excitons, local fields, phonons or spin–orbit coupling", "program": "dft", "known_error": "In our tests on 54 crystals with direct gaps over 1.2 eV, it missed the refractive index measured below the gap by 3% on average, while Abbe numbers were about a quarter too high, and absorption near the edge was often only half the measured."}, "notes": ["Local fields would lower the index and the absorption most for light polarised perpendicular to its chains.", "The onsets share the error of HSE06's gap. In our tests on 31 oxides and halides of Zn, Cd, Ga, In, Ge, Sn or Sb, HSE06's gap was nearly always narrower than the measured one, by 0.55 eV on average.", "The remaining notes are on the crystal's structure and ground state.", "The gap of a halide in r²SCAN+rVV10 is typically 25 to 35% too narrow, by our tests."], "structure": {"cell": {"a": 12.114, "b": 9.335, "c": 6.71, "beta": 109.65}, "sites": [["Zr", "2a", 0, 0, 0], ["Sn", "4i", 0.3295, 0, 0.5179], ["Br", "4i", 0.1195, 0, 0.75], ["Br", "4i", 0.4228, 0, 0.2066], ["Br", "8j", 0.1462, 0.1979, 0.2334]], "relaxed_in": "r²SCAN+rVV10", "starting_structure": "a calculated one from the Alexandria database"}, "values": {"refractive_index_at_long_wavelengths": 2.26, "electronic_permittivity": 5.13, "refractive_index_at_589_nm": 2.44, "refractive_index_at_589_nm_by_polarisation": {"along b": 2.3, "at 26° from c": 2.43, "at 45° from a": 2.58}, "birefringence_at_long_wavelengths": 0.195, "birefringence_at_589_nm": 0.279, "abbe_number": 8.0, "onset_of_direct_absorption_at_1_per_μm_eV": 3.01, "onset_above_band_gap_eV": 0.16, "onset_of_direct_absorption_at_10_per_μm_eV": 3.05, "direct_absorption_at_589_nm_per_μm": 0, "efficiency_of_an_ideal_solar_cell_0.5_μm_thick_by_direct_absorption_percent": 4.2}, "ground_state": {"method": "r²SCAN+rVV10", "program": "dft", "energy_above_hull_meV_per_atom": 45, "magnetic_order": "none"}, "notes_on_the_results": {"notes": ["Every transition is moved up by 0.58 eV, which makes the least direct gap 3.01 eV, as in HSE06. The band gap in HSE06 is 2.85 eV, and without phonons nothing is absorbed between the two.", "The transition across r²SCAN+rVV10's least direct gap, at Γ, is weak: its Kane energy 2|p|²/m is 0.86 eV, as a mean over polarisations. The first transition at that point whose mean Kane energy is 1 eV or more lies 0.89 eV higher. But absorption is strong just above that gap, so the transition across the least direct gap doesn't describe the edge.", "Some polarisation reaches 1 per μm at 3.01 eV, and at 3.10 eV all of them do, a spread of 0.08 eV. The first polarisation lies at 50° from c and the last at 33° from a, 87° apart.", "Up to 10 eV, the mean ε₂, smoothed by 0.1 eV, has peaks of 3.5 at 3.2 eV, 6.9 at 4.6 eV and 6.3 at 5.6 eV.", "Sunlight (AM1.5G) offers 2.7 mA/cm² above the band gap of 2.85 eV, of which a film 500 nm thick on a mirror, with no reflection at its front, absorbs 1.8 by direct transitions. With only the radiative loss of a perfect absorber with that gap, a film's efficiency would be 4.2%."]}, "run_times": {"this_property": ["HSE06 single point with band energies (11 atoms, 36 k-points, bands at 5 k-points): 31 s on 16 vCPUs (Intel Xeon).", "r²SCAN+rVV10 single point with independent-particle optics (11 atoms, 48 k-points, 12-point k-mesh for the optics, 115 bands, k·p interpolation between the k-points): 1.7 min on 4 vCPUs (Intel Xeon).", "r²SCAN+rVV10 single point with independent-particle optics (11 atoms, 48 k-points, 1 k-point for the optics, 27 empty bands): 46 s on 4 vCPUs (Intel Xeon).", "Together these used 18 vCPU-minutes."]}}